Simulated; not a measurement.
{"formula": "MgZrTi2C", "space_group": "P4/mmm", "property": "orbital make-up of the electronic states", "method": {"name": "r²SCAN, with Löwdin's projections of the states", "program": "our DFT code", "known_error": "In our tests on 61 crystals, our DFT code and VASP agreed within 0.05 eV on a centre and 1 point on a share nine times in ten, but another choice of orbitals often changes a share by 10 to 60% of itself, and typically moves a centre by 0.1 eV, or by 0.3 for an early metal's d and 0.7 for a metal's p."}, "notes": ["Our DFT code projects the states on free atoms' orbitals, made orthogonal by Löwdin's method, and our own script averages over energy, so counts and shares are approximate.", "A shell's centre is the mean energy of the middle 80% of its filled states, over all its element's atoms, and its marks are the means around their 10% and 90% points. Its count includes its share of the bonds, so a formally empty shell has one too.", "Energies are from the Fermi level, and states are counted down to −17 eV. A shell may have gaps between its marks, so its centre is a mean and needn't be a level. Weight in a distant band can pull a mark far out, and the centre too.", "Densities of states are of both spins, and are converged to about 5%, except beside narrow peaks and in dips. Those at the Fermi level are averaged over about 0.1 eV, so beside a steep edge they take in its tail.", "The rest of the states lies in shells that aren't named, such as most elements' outer s, or in no orbital, as between the atoms. Most metals' empty p shells aren't projected on, so their neighbours' counts and shares take in part of that weight."], "caution": "The crystal's structure or ground state is in some doubt; see the notes after the results.", "values": {"filled_shells": {"Zr 4d": {"electrons_per_atom": 3.3, "centre_eV": -1.83, "lower_mark_eV": -5.2, "upper_mark_eV": -0.5}, "Ti 3d": {"electrons_per_atom": 2.9, "centre_eV": -1.54, "lower_mark_eV": -4.4, "upper_mark_eV": -0.3}, "C 2p": {"electrons_per_atom": 3.5, "centre_eV": -3.38, "lower_mark_eV": -4.8, "upper_mark_eV": -1.9}}, "states_at_the_fermi_level_per_eV_per_atom": 0.34, "mean_states_per_eV_per_atom_in_ranges_from_the_fermi_level": {"−1.5 to 0 eV": 0.89, "−0.3 to 0 eV": 0.51, "0 to 0.3 eV": 0.5, "0 to 1.5 eV": 0.86}, "shares_at_the_fermi_level_percent": {"Ti 3d": 72, "Zr 4d": 21, "C 2p": 2, "the rest": 5}, "states_at_the_fermi_level_per_eV_per_atom_of_its_element": {"Zr 4d": 0.36, "Ti 3d": 0.62, "C 2p": 0.03}}, "structure": {"cell": {"a": 4.282, "c": 4.556}, "sites": [["Mg", "1a", 0, 0, 0], ["Zr", "1c", 0.5, 0.5, 0], ["Ti", "2e", 0, 0.5, 0.5], ["C", "1d", 0.5, 0.5, 0.5]], "relaxed_in": "r²SCAN", "starting_structure": "a calculated one from the Alexandria database"}, "ground_state": {"method": "r²SCAN", "program": "our DFT code", "energy_above_hull_meV_per_atom": 88, "magnetic_order": "antiferromagnetic"}, "notes_on_the_results": {"notes": ["Within 1.5 eV of the Fermi level the density of states, per eV and atom and averaged over about 0.1 eV, is highest (1.32) at −0.70 eV. It stays above half of that from −1.53 to −0.33 eV, which reaches beyond those 1.5 eV. Within 1.5 eV of the Fermi level it is lowest (0.34) at +0.05 eV.", "The remaining notes are on the crystal's structure and ground state.", "Only some starts reach its moments, and DFT often gives such a metal moments that the real one lacks, so this one's may not be real.", "In its magnetic order, a distortion strains the crystal by up to 0.2%, which is averaged out in the structure that is given."]}, "run_times": {"this_property": ["Our DFT code, r²SCAN single point with density of states (10 atoms, 8×8×8 k-mesh, 15×15×15 k-mesh for the density of states, spin-polarised): 1.8 min on 16 vCPUs (Intel Xeon)."]}}